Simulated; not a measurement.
{"formula": "BiGeSbO6", "space_group": "P-31c", "property": "elastic stiffness", "method": {"name": "r²SCAN, from the stresses under strains of about 1% with the atoms relaxed, at 0 K", "program": "dft", "known_error": "In our tests of r²SCAN on semiconductors and insulators without moments, the bulk modulus was typically 6% from the measured one (167 crystals), and the shear modulus 4%, mostly too high (57)."}, "notes": ["The constants are the independent ones, in Voigt's notation, with x along a and y in the plane of a and b.", "The first three moduli are a polycrystal's, as Hill's means of Reuss's and Voigt's bounds, and they give the sound speeds and the Debye temperature. The hydrostatic bulk modulus is a single crystal's, in the limit of zero pressure. The minimum conductivity is Cahill's estimate of what vibrations alone would carry in the same solid fully disordered, at high temperature, and isn't the crystal's.", "An elastically stable crystal can still have unstable vibrations.", "The values leave out spin–orbit coupling.", "The remaining notes are on the crystal's structure and ground state.", "With spin–orbit coupling a gap in r²SCAN is usually too narrow, so it needn't be nearer the real one than the gap without."], "values": {"bulk_modulus_GPa": 159, "shear_modulus_GPa": 74.8, "young_modulus_GPa": 194, "poisson_ratio": 0.3, "elastically_stable": true, "elastic_constants_GPa": {"C11": 308, "C12": 138, "C13": 101, "C33": 191, "C44": 77.4, "C15": 27.2}, "density_g_per_cm3": 7.23, "hydrostatic_bulk_modulus_GPa": 153, "bulk_modulus_bounds_GPa": [153, 165], "shear_modulus_bounds_GPa": [70.5, 79.2], "universal_anisotropy_index": 0.69, "bulk_over_shear_modulus": 2.12, "young_moduli_along_x_y_z_GPa": [209, 209, 145], "linear_compressibilities_along_x_y_z_per_TPa": [1.39, 1.39, 3.78], "longitudinal_sound_speed_km_per_s": 5.98, "transverse_sound_speed_km_per_s": 3.22, "mean_sound_speed_km_per_s": 3.59, "debye_temperature_K": 458, "minimum_lattice_thermal_conductivity_W_per_m_K": 1.3}, "structure": {"cell": {"a": 5.139, "c": 10.026}, "sites": [["Bi", "2b", 0, 0, 0], ["Ge", "2c", "1/3", "2/3", 0.25], ["Sb", "2d", "2/3", "1/3", 0.25], ["O", "12i", 0.0121, 0.378, 0.1433]], "relaxed_in": "r²SCAN", "starting_structure": "a calculated one from the Alexandria database"}, "ground_state": {"method": "r²SCAN", "program": "dft", "energy_above_hull_meV_per_atom": 3, "magnetic_order": "none"}, "notes_on_the_results": {"notes": ["The remaining notes are on the crystal's structure and ground state.", "Without spin–orbit coupling, a wide gap in r²SCAN of an oxide of Bi is typically within about 10% of the measured edge of absorption."]}, "run_times": {"this_property": ["r²SCAN relaxation in a fixed cell for the elastic constants, 5 runs (18 atoms, 108 k-points): from 7 s to 15 s (both of those: 5 steps) on 16 vCPUs, summing to 53 s."]}}